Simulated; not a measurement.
{"formula": "Ru3Pt5", "space_group": "P4/mmm", "property": "magnetic ground state among collinear orders", "method": {"name": "r²SCAN", "program": "dft", "known_error": "On metals with no moment on V to Ni or in an f shell in our tests, it told rightly whether a magnet has a net moment or is an antiferromagnet in 4 of 7, gave moments to 7 of 18 that have no magnetic order, and made weak magnets' moments several times too large. Its competing phases and elements may have used any of our builds. Put on one zero, their energies agreed within 0.13 meV per atom in nine of ten, but about one magnetic run in fifty ended in another state."}, "notes": ["The moments are spins alone, and a site's is that within a sphere whose radius is about 0.4 of its atom's shortest bond.", "A label such as Ru1 counts that element's sites, in the structure's order.", "The values with spin–orbit coupling rest on a further run, with no atom moved and the spins started along c. All the others leave it out.", "The magnetic orders were compared without spin–orbit coupling, which is strong on Ru, and can change which is lowest."], "caution": "Some of these results are doubtful; see the notes after them.", "values": {"magnetic_order": "ferrimagnetic", "kind_of_order_is_decided_in_this_method": false, "net_moment_μB_per_formula_unit": 0.88, "magnetisation_T": 0.088, "site_moments_μB": {"Ru1": -0.29, "Ru2": 0.45, "Pt1": 0.15, "Pt2": 0.1, "Pt3": -0.03}, "spin_polarisation_at_fermi_level_percent": -7, "with_spin_orbit": {"sizes_of_spin_moments_μB": {"Ru": 0.42, "Pt": 0.08}, "net_spin_moment_μB_per_formula_unit": 0.68}, "without_it_on_the_same_k_points": {"sizes_of_spin_moments_μB": {"Ru": 0.53, "Pt": 0.1}, "net_spin_moment_μB_per_formula_unit": 0.81}, "list_of_orders": [{"order": "parallel spins", "energy_meV_per_magnetic_atom": 0}, {"order": "spins opposed in none of the Ru2–Ru2 pairs at 2.73 Å and all at 3.90 Å (0.6 μB on only 2/3 of the Ru)", "energy_meV_per_magnetic_atom": 2.1}, {"order": "spins opposed in none of the Ru2–Ru2 pairs at 2.73 Å and all at 3.90 Å (0.5 μB on only 2/3 of the Ru)", "energy_meV_per_magnetic_atom": 2.7}]}, "structure": {"cell": {"a": 2.729, "c": 15.704}, "sites": [["Ru", "1a", 0, 0, 0], ["Ru", "2h", 0.5, 0.5, 0.376], ["Pt", "1b", 0, 0, 0.5], ["Pt", "2g", 0, 0, 0.2555], ["Pt", "2h", 0.5, 0.5, 0.1204]], "relaxed_in": "r²SCAN", "starting_structure": "a calculated one from the Alexandria database"}, "ground_state": {"method": "r²SCAN", "program": "dft", "energy_above_hull_meV_per_atom": 51}, "notes_on_the_results": {"notes": ["By their coarse meshes of k-points, the list's energies can be several meV off.", "The polarisation is averaged over about 0.1 eV, and is negative since it favours the minority spin.", "The magnetic order is undecided, since the lowest states are too close to rank with confidence. One of them has opposed spins and no net moment, and the values are for another. Spins are parallel out to 6.10 Å, and opposed in all of the Ru1–Ru2 pairs at 6.21 Å and in none of the Ru2–Ru2 pairs at 6.71 Å. DFT often gives a metal weak moments that the real one lacks, so this one's may not be real.", "This is the lowest state found from ten collinear starts. The list's distances and energies, per Ru, are from rougher runs with fewer k-points, on the structure relaxed from parallel spins. The order that ends lowest has none of Ru2–Ru2 at 2.73 Å, none at 3.90 Å and all of Ru1–Ru2 at 6.20 Å opposed. The list leaves out further states, from +4.0 up."]}}